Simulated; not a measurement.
{"formula": "NH2TeF5", "space_group": "P2_1", "property": "Bader charges", "method": {"name": "r²SCAN+rVV10, with Bader's analysis of the density", "program": "our DFT code", "known_error": "In our tests on over 100 crystals, our DFT code's and VASP's mean charges of an element differed by 0.01 e in the median, and by about 0.3 e at most, in perchlorates, where our DFT code's match a calculation with all the electrons."}, "notes": ["A Bader charge is not an oxidation state: in a salt it's usually smaller, and in an alloy it also counts how the atoms share the space.", "Our own script averages the atoms' charges, and gives any maximum of the density on a bond between two like atoms of a non-metal or metalloid to those atoms.", "The values leave out spin–orbit coupling.", "The remaining notes are on the crystal's structure and ground state.", "In a crystal of molecules, the gap in r²SCAN+rVV10 was typically 35 to 45% narrower than by G₀W₀ in our tests."], "values": {"mean_charges_e": {"N": -1.21, "H": 0.47, "Te": 3.65, "F": -0.68}, "mean_basin_volumes_Å3": {"N": 15.8, "H": 2.9, "Te": 8.2, "F": 15.1}}, "structure": {"cell": {"a": 5.096, "b": 8.757, "c": 5.104, "beta": 112.17}, "sites": [["N", "2a", 0.2649, 0, 0.5046], ["H", "2a", 0.2958, 0.0255, 0.7091], ["H", "2a", 0.456, 1.0014, 0.4838], ["Te", "2a", 0.0206, 0.1542, 0.2614], ["F", "2a", 0.2083, 0.6551, 0.5278], ["F", "2a", 0.2225, 0.7964, 0.9769], ["F", "2a", 0.2206, 0.51, 0.9776], ["F", "2a", 0.2263, 0.1572, 0.0259], ["F", "2a", 0.2228, 0.3235, 0.46]], "relaxed_in": "r²SCAN+rVV10", "starting_structure": "a measured one from the Crystallography Open Database"}, "ground_state": {"method": "r²SCAN+rVV10", "program": "our DFT code", "energy_above_hull_meV_per_atom": 207, "magnetic_order": "none"}, "notes_on_the_results": {"notes": ["The remaining notes are on the crystal's structure and ground state.", "Its volume ends 8% smaller than in the measured structure from which it began. The calculation leaves out thermal and zero-point expansion."]}, "run_times": {"this_property": ["Our DFT code, r²SCAN+rVV10 single point with Bader charges (18 atoms, 180 k-points): 15 s on 16 vCPUs (Intel Xeon)."]}}